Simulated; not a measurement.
{"formula": "Mg3ZnGa4", "space_group": "C2/m", "property": "plasma frequency and Fermi velocity", "method": {"name": "r²SCAN", "program": "The DFT code and BoltzTraP2 26.3.1", "known_error": "In our tests on 28 metals, its plasma frequencies missed the measured ones by 13% in the median and were mostly too high, most of all in the magnets Fe and FeSn, at 1.7 and 2.6 times the measured."}, "notes": ["BoltzTraP2 interpolated the bands from 1057 irreducible k-points. The sums over the Fermi surface are at 300 K, without spin–orbit coupling. The plasma frequency is Drude's, unscreened. All electrons are taken to have one mean free path λ, which isn't calculated. Correlations that make electrons heavier are left out."], "values": {"plasma_frequency_eV": 7.18, "rms_fermi_velocity_1e5_m_per_s": 10.5, "resistivity_times_mean_free_path_1e-16_ohm_m2": 10.5, "lowest_plasma_frequency_eV": 5.95, "highest_plasma_frequency_eV": 8.48, "resistivity_times_mean_free_path_along_best_axis_1e-16_ohm_m2": 8.0, "resistivity_times_mean_free_path_along_worst_axis_1e-16_ohm_m2": 14.2}, "structure": {"cell": {"a": 19.71, "b": 4.236, "c": 3.609, "beta": 96.66}, "sites": [["Mg", "2a", 0, 0, 0], ["Mg", "4i", 0.1342, 0, 0.6011], ["Zn", "2d", 0, 0.5, 0.5], ["Ga", "4i", 0.2736, 0, 0.7793], ["Ga", "4i", 0.4031, 0, 0.9186]], "relaxed_in": "r²SCAN", "starting_structure": "a calculated one from the Alexandria database"}, "ground_state": {"method": "r²SCAN", "program": "dft", "energy_above_hull_meV_per_atom": 104, "magnetic_order": "none"}, "notes_on_the_results": {"notes": ["The plasma frequency is 8.48 eV normal to the ab plane, 6.88 along b and 5.95 along a, with a root mean square of 7.18. On their own k-mesh, these sums have 0.33 states per eV and atom at the Fermi level.", "The resistivity times λ is 8.00 × 10⁻¹⁶ Ω m² at 2° from the normal to the ab plane, 11.0 along b and 14.2 at 2° from a, with a harmonic mean of 10.5."]}, "run_times": {"this_property": ["r²SCAN single point with band energies, 5 runs (8 atoms, 300 k-points): from 10 s (bands at 320 k-points) to 20 s (bands at 147 k-points) on 16 vCPUs, summing to 68 s.", "BoltzTraP2, band interpolation and Boltzmann transport, 3 runs (8 atoms, 6 bands): from 13 s (147 irreducible k-points) to 16 s (1,057 irreducible k-points) on 4 vCPUs (Intel Xeon), summing to 43 s.", "Together these used 21 vCPU-minutes."]}}